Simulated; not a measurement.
{"formula": "NaAgFeCl5", "space_group": "C2/c", "property": "orbital make-up of the electronic states", "method": {"name": "r²SCAN+U+rVV10 (U = 2.5 eV on Fe), with Löwdin's projections of the states", "program": "our DFT code", "known_error": "In our tests on eleven compounds of Cr to Ni, VASP's U, which acts on other orbitals than our DFT code's, gave the d states 1 to 9 points more of the valence edge, in one made the lowest empty state another band's, and moved the d states' centre up by up to 0.4 eV and the anion's p down by up to 0.6 in the five where those were compared, while another choice of orbitals often changes a share by 10 to 60% of itself."}, "notes": ["Our DFT code projects the states on free atoms' orbitals, made orthogonal by Löwdin's method, and our own script averages over energy, so counts and shares are approximate.", "A shell's centre is the mean energy of the middle 80% of its filled states, over all its element's atoms, and its marks are the means around their 10% and 90% points. Its count includes its share of the bonds, so a formally empty shell has one too.", "Energies are from the valence-band top, and states are counted down to −12 eV, or −17 for Cl 3p. A shell may have gaps between its marks, so its centre is a mean and needn't be a level. Weight in a distant band can pull a mark far out, and the centre too.", "The U lowers the filled states of the shell that it acts on and raises the empty ones, so these figures depend on its size.", "The shares of the highest filled and the lowest empty state are means over any states that are degenerate with them. Those within 0.3 eV can differ, since a flatter band nearby can outweigh that state.", "The rest of the states lies in shells that aren't named, such as most elements' outer s, or in no orbital, as between the atoms. Most metals' empty p shells aren't projected on, so their neighbours' counts and shares take in part of that weight.", "The remaining notes are on the crystal's structure and ground state.", "In our tests on five chlorides and bromides, the gap in r²SCAN with a U was up to 1.5 eV too narrow.", "r²SCAN+U+rVV10 can choose the wrong magnetic order, or give one to a crystal that really has none."], "structure": {"cell": {"a": 9.305, "b": 10.497, "c": 9.336, "beta": 115.14}, "sites": [["Na", "4a", 0, 0, 0], ["Ag", "4e", 0, 0.3446, 0.25], ["Fe", "4e", 0, 0.6583, 0.25], ["Cl", "4e", 0, 0.1139, 0.25], ["Cl", "8f", 0.1373, 0.2229, 0.6601], ["Cl", "8f", 0.1629, 0.4685, 0.9433]], "relaxed_in": "r²SCAN+U+rVV10 (U = 2.5 eV on Fe)", "starting_structure": "a calculated one from the Alexandria database"}, "values": {"filled_shells": {"Ag 4d": {"electrons_per_atom": 9.9, "centre_eV": -1.53, "lower_mark_eV": -3.1, "upper_mark_eV": -0.2}, "Fe 3d": {"electrons_per_atom": 5.8, "centre_eV": -6.08, "lower_mark_eV": -6.8, "upper_mark_eV": -2.2}, "Cl 3p": {"electrons_per_atom": 5.6, "centre_eV": -2.27, "lower_mark_eV": -3.9, "upper_mark_eV": -0.6}}, "shares_within_0.3_eV_of_the_valence_band_top_percent": {"Cl 3p": 56, "Ag 4d": 38, "Fe 3d": 2, "the rest": 4}, "shares_within_0.3_eV_of_the_conduction_band_bottom_percent": {"Fe 3d": 78, "Cl 3p": 18, "Ag 4d": 1, "the rest": 3}, "shares_of_the_highest_filled_state_percent": {"Cl 3p": 63, "Ag 4d": 33, "Fe 3d": 1, "the rest": 2}, "shares_of_the_lowest_empty_state_percent": {"Fe 3d": 87, "Cl 3p": 11, "the rest": 2}}, "ground_state": {"method": "r²SCAN+U+rVV10", "program": "our DFT code", "energy_above_hull_meV_per_atom": 71, "magnetic_order": "antiferromagnetic"}, "run_times": {"this_property": ["Our DFT code, r²SCAN+U+rVV10 single point with density of states (32 atoms, 3×3×3 k-mesh, 294-point k-mesh for the density of states, spin-polarised): 3.8 min on 16 vCPUs (Intel Xeon)."]}}